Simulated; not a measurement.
{"formula": "BeAlSiO4(OH)", "space_group": "P2_1/c", "property": "relaxed structure and ground state", "method": {"name": "r²SCAN+D4", "program": "dft", "in_general": "The crystal is relaxed with density functional theory in a plane-wave PAW code, using r²SCAN+D4, with spin. That is r²SCAN, a meta-GGA functional, with the D4 correction for dispersion forces. DFT starts from a learned potential's guess (PET-MAD or PET-OMat) where that lies near the starting structure, and from the starting structure too where the guess goes far. A few collinear magnetic orders are tried wherever a moment survives, and the relaxation keeps the starting symmetry unless such an order lowers it. All this is at 0 K, for perfectly ordered crystals, without zero-point energy, spin–orbit coupling or a Hubbard U. D4 adds an attraction between pairs of atoms, whose strength goes by their elements, their numbers of neighbours and their estimated charges, and a term for triples. For many elements the pairs' strength can change abruptly with the number of neighbours, which put steps of up to 40 meV per atom in the energies of their measured crystals as we scaled the cells. Such steps turned up with Be, Na, Mg, K, Ca, Cr, Mn, Fe, Co, Ni, Rb, Sr, Tc, Ru, Pd, In, Sn, Cs, Ba, Eu, Re, Os, Tl and Pb, though seldom with some of them. Smaller ones, of up to about 7 meV per atom, also turned up with some of the other elements, most often Mo and W."}, "notes": ["The dispersion term of r²SCAN+D4 can change abruptly with an atom's number of neighbours. As we scaled measured crystals' cells, this put steps of up to 23 meV per atom in the energies of some with Be. We didn't check this crystal or its elements' references for such a step. One could make its cell and energy wrong."], "values": {"volume_Å3_per_atom": 8.59, "density_g_per_cm3": 3.11, "formation_energy_eV_per_atom": -2.831, "band_gap_eV": 6.41, "least_direct_gap_eV": 6.55, "magnetic_order": "none"}, "structure": {"cell": {"a": 4.62, "b": 14.279, "c": 4.766, "beta": 100.22}, "sites": [["Be", "4e", 0.0431, 0.199, 0.3265], ["Al", "4e", 0.4576, 0.5552, 0.2483], ["H", "4e", 0.5128, 0.2051, 0.479], ["Si", "4e", 0.0361, 0.6003, 0.6772], ["O", "4e", 0.0273, 0.7003, 0.844], ["O", "4e", 0.1512, 0.6228, 0.3783], ["O", "4e", 0.2625, 0.5319, 0.8816], ["O", "4e", 0.2902, 0.0536, 0.8987], ["O", "4e", 0.3797, 0.1686, 0.3424]], "relaxed_in": "r²SCAN+D4", "starting_structure": "a measured one from the Crystallography Open Database", "before_relaxation": {"space_group": "P2_1/c", "cell": {"a": 4.634, "b": 14.322, "c": 4.78, "beta": 100.31}, "sites": [["Be", "4e", 0.0429, 0.1994, 0.3259], ["Al", "4e", 0.4571, 0.5553, 0.2488], ["H", "4e", 0.489, 0.198, 0.437], ["Si", "4e", 0.0364, 0.6003, 0.6775], ["O", "4e", 0.0248, 0.6998, 0.8431], ["O", "4e", 0.1521, 0.623, 0.38], ["O", "4e", 0.263, 0.5324, 0.8818], ["O", "4e", 0.2887, 0.0531, 0.8994], ["O", "4e", 0.3794, 0.168, 0.3404]]}}, "measured": ["Measured at an unlisted temperature: a = 4.634 Å, b = 14.322 Å, c = 4.780 Å and β = 100.31° (Hazen et al., American Mineralogist 71, 977, 1986; COD 9001014). The relaxed volume is 0.9% smaller. In the measured cell, the relaxed fractional coordinates put every atom but H within 0.02 Å of its measured place, and every H within 0.24 Å. A measured place of H is often rough, above all where it was found with X-rays, which hardly see H and put it too near the atom that it is bonded to."], "notes_on_the_results": {"notes": ["Relaxed BeAlSiO₄(OH): space group P2_1/c, 36 atoms in the primitive cell, 8.59 Å³ per atom, 3.11 g/cm³", "Neighbours: Be has 4 O at 1.60 to 1.66 Å [BeO₄ tetrahedron, angles 104 to 114°]. Al has 6 O at 1.85 to 1.97 Å [AlO₆ octahedron, angles 80 to 99°]. H has 1 O at 0.97 Å, and faces 1 O at 2.14 Å (O–H···O 136°). Si has 4 O (1 at 1.62, 1 at 1.63 and 2 at 1.64 Å) [SiO₄ tetrahedron]. O1 has 1 Si at 1.64 Å and 2 Be at 1.65 and 1.66 Å. O2 has 1 Be at 1.62 Å, 1 Si at 1.64 Å and 1 Al at 1.91 Å. O3 and O4 have 1 Si at 1.62 to 1.63 Å and 2 Al at 1.85 to 1.97 Å. O5 has 1 H at 0.97 Å, 1 Be at 1.60 Å and 1 Al at 1.87 Å. The shortest Be–Si distance is 2.75 Å, Be–Be 2.79 Å, Al–Al 2.84 Å, Be–Al 3.07 Å, Al–Si 3.12 Å and Si–Si 3.31 Å.", "DFT ends in this structure both from the starting structure and from a learned potential's guess.", "Formation energy: −2.831 eV per atom, from hcp Be (space group P6_3/mmc), fcc Al (space group Fm-3m), H₂ molecules, Si (space group Fd-3m) and O₂ molecules.", "Magnetism: no moments survive from a start with parallel spins.", "Band gap (r²SCAN+D4): 6.41 eV, indirect, from the zone-boundary point k = (0, 0, 0.5) to Γ. The least direct gap is 6.55 eV, at Γ. Here k is in the reciprocal axes of the conventional cell."]}, "run_times": {"this_calculation": ["The learned potential PET-MAD, first guess at the structure, which DFT may not use (36 atoms): 20 s on 4 vCPUs (AMD EPYC).", "r²SCAN+D4 single point, 3 runs (36 atoms): from 9 s (30 k-points, spin-polarised) to 13 s (120 k-points) on 16 vCPUs, summing to 31 s.", "r²SCAN+D4 relaxation, 2 runs (36 atoms): 11 s (24 k-points, 7 steps) and 13 s (30 k-points, 6 steps) on 16 vCPUs.", "r²SCAN+D4 single point with band energies, 2 runs (36 atoms, 30 k-points): 9 s (bands at 82 k-points) and 10 s (bands at 20 k-points) on 16 vCPUs (AMD EPYC).", "Together these used 21 vCPU-minutes."]}}